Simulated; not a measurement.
{"formula": "Sr5(BO3)3Br", "space_group": "C222_1", "property": "lattice thermal conductivity", "of": {"temperature_K": 300}, "method": {"name": "the phonons' Boltzmann equation by relaxation times, with three-phonon and isotope scattering, and wave-like tunnelling between branches, on forces from r²SCAN", "program": "The DFT code and phono3py 4.13, with our own scripts for the force constants", "known_error": "In our tests near 300 K, some in PBEsol, crystals that were too anharmonic for this method or had imaginary modes came out at 0.3 to 4 times the measured value."}, "notes": ["The crystal is taken as perfectly ordered, and any mixing of its elements on one kind of site, as in a solid solution, would usually lower the conductivity, and greatly if their masses differ widely.", "An element's sites are numbered in the order in which the structure lists them.", "Wavevectors q are in the reciprocal axes of the conventional cell.", "The remaining notes are on the crystal's structure and ground state.", "The gap in r²SCAN is typically 20 to 30% too narrow, by our tests."], "caution": "Some of these results are doubtful; see the notes after them.", "structure": {"cell": {"a": 10.052, "b": 14.142, "c": 7.584}, "sites": [["Sr", "4a", 0.2423, 0, 0], ["Sr", "4b", 0, 0.3631, 0.25], ["Sr", "4b", 0, 0.6355, 0.25], ["Sr", "8c", 0.1375, 0.1305, 0.4282], ["B", "4a", 0.627, 0, 0], ["B", "8c", 0.1947, 0.2113, 0.0278], ["O", "4a", 0.4887, 0, 0], ["O", "8c", 0.1174, 0.1469, 0.1166], ["O", "8c", 0.1429, 0.2988, 0.986], ["O", "8c", 0.1738, 0.3112, 0.4856], ["O", "8c", 0.1918, 0.498, 0.8399], ["Br", "4b", 0, 0.9378, 0.25]], "relaxed_in": "r²SCAN", "starting_structure": "a calculated one from the Materials Project"}, "values": {"conductivity_W_per_m_K": null}, "ground_state": {"method": "r²SCAN", "program": "dft", "energy_above_hull_meV_per_atom": 10, "magnetic_order": "none"}, "notes_on_the_results": {"notes": ["The conductivity isn't settled, since the fitted force constants give imaginary phonons, among them one of 8i cm⁻¹ at q = (2/5, 0, 0) (in the Brillouin zone of C222_1), with 51% of its kinetic energy on Sr (33% on Sr4), 32% on O (17% on O5) and 15% on Br, which may be the fit's error or a real instability.", "With the imaginary modes simply left out, phono3py gives 1.0 W/(m K) at 300 K, as a mean over directions, with principal values from 0.82 to 1.1. That is by relaxation times and tunnelling, and without four-phonon scattering. It may be far off, and counts as no value. In our test in DFT, five real crystals with modes of up to 110i cm⁻¹ came out at 0.3 to 1.9 times their measured conductivities.", "Its harmonic spectrum, by frozen waves, leaves it unsettled whether any mode is imaginary. The lowest came out at 12i cm⁻¹ at q = (1/2, 0, 0)."]}, "run_times": {"this_property": ["Drawing of randomly displaced supercells: 4 s on 4 vCPUs (AMD EPYC).", "r²SCAN single point, 74 runs: from 13 s (180 atoms, 1 k-point) to 50 s (180 atoms, 4 k-points) on 16 vCPUs, summing to 28 min.", "r²SCAN DFPT permittivity and Born charges with their ground state (36 atoms, 3×3×3 k-mesh, further k-points of its own for the field's response): 36 s on 16 vCPUs (AMD EPYC).", "phono3py, harmonic phonons, after a fit of force constants to given forces (36 atoms, 150 q-points): 7.8 min on 16 vCPUs (Intel Xeon).", "phono3py, phonon Boltzmann transport by relaxation times with three-phonon scattering, after a fit of force constants to given forces (36 atoms, 150 q-points): 12 min on 16 vCPUs (Intel Xeon).", "Together these used 13 vCPU-hours."]}}